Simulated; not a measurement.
{"formula": "HfZrO4", "space_group": "P-1", "property": "Raman spectrum", "method": {"name": "harmonic modes at Γ, from force constants, Born charges and Raman tensors by perturbation theory in r²SCAN, with Placzek's formula for a powder's areas at 532 nm and 300 K, off resonance", "program": "The DFT code, with our own scripts for the modes, their symmetries and their areas", "known_error": "In our tests on 40 insulators, half of 110 measured Raman lines were met within 1.4%, and nine in ten within 7%; the line of largest area was the one that is measured strongest in 8 of 10 crystals (whose spectra we took from memory), and no efficiency was set against a measured one."}, "notes": ["Strongest means of largest area. Widths aren't calculated, and a narrow line may stand taller.", "The values leave out spin–orbit coupling.", "The remaining notes are on the crystal's structure and ground state.", "The gap in r²SCAN is typically 20 to 30% too narrow, by our tests."], "structure": {"cell": {"a": 5.134, "b": 5.204, "c": 5.313, "alpha": 89.89, "beta": 80.57, "gamma": 89.85}, "sites": [["Hf", "2i", 0.223, 0.4588, 0.2084], ["Zr", "2i", 0.2246, 0.0427, 0.7095], ["O", "2i", 0.0505, 0.7553, 0.9783], ["O", "2i", 0.052, 0.7404, 0.4781], ["O", "2i", 0.429, 0.1673, 0.3436], ["O", "2i", 0.4319, 0.3343, 0.8448]], "relaxed_in": "r²SCAN", "starting_structure": "an ordered model of a disordered alloy, made by putting other elements into a structure from the Materials Project or the Crystallography Open Database and relaxing it with the learned potential PET-OMat"}, "values": {"lines_allowed_by_symmetry": 18, "strongest_line_cm-1": 480, "strongest_line_percent_of_area": 18, "strongest_line_efficiency_1e-9_per_cm_per_sr": 120, "total_efficiency_1e-9_per_cm_per_sr": 670, "lines": [{"frequency_cm-1": 109, "symmetry": "Ag", "area_percent_of_strongest": 44, "kinetic_energy_and_motion": "O 90%"}, {"frequency_cm-1": 137, "symmetry": "Ag", "area_percent_of_strongest": 20, "kinetic_energy_and_motion": "Hf 89%"}, {"frequency_cm-1": 147, "symmetry": "Ag", "area_percent_of_strongest": 26, "kinetic_energy_and_motion": "Hf 72%, Zr 26%"}, {"frequency_cm-1": 157, "symmetry": "Ag", "area_percent_of_strongest": 33, "kinetic_energy_and_motion": "Hf 68%, Zr 21%"}, {"frequency_cm-1": 206, "symmetry": "Ag", "area_percent_of_strongest": 21, "kinetic_energy_and_motion": "Zr 87%"}, {"frequency_cm-1": 278, "symmetry": "Ag", "area_percent_of_strongest": 35, "kinetic_energy_and_motion": "Zr 43%, O 28%, Hf 28%"}, {"frequency_cm-1": 313, "symmetry": "Ag", "area_percent_of_strongest": 22, "kinetic_energy_and_motion": "Zr 62%, O 31%"}, {"frequency_cm-1": 327, "symmetry": "Ag", "area_percent_of_strongest": 10, "kinetic_energy_and_motion": "O 53%, Zr 34%"}, {"frequency_cm-1": 329, "symmetry": "Ag", "area_percent_of_strongest": 10, "kinetic_energy_and_motion": "O 96%"}, {"frequency_cm-1": 370, "symmetry": "Ag", "area_percent_of_strongest": 34, "kinetic_energy_and_motion": "O 91%; stretches Zr–O and Hf–O"}, {"frequency_cm-1": 388, "symmetry": "Ag", "area_percent_of_strongest": 39, "kinetic_energy_and_motion": "O 98%; stretches Hf–O and Zr–O"}, {"frequency_cm-1": 480, "symmetry": "Ag", "area_percent_of_strongest": 100, "kinetic_energy_and_motion": "O 99%; stretches Zr–O and Hf–O"}, {"frequency_cm-1": 502, "symmetry": "Ag", "area_percent_of_strongest": 12, "kinetic_energy_and_motion": "O 100%; stretches Hf–O and Zr–O"}, {"frequency_cm-1": 541, "symmetry": "Ag", "area_percent_of_strongest": 18, "kinetic_energy_and_motion": "O 99%; stretches Hf–O and Zr–O"}, {"frequency_cm-1": 558, "symmetry": "Ag", "area_percent_of_strongest": 27, "kinetic_energy_and_motion": "O 100%; stretches Hf–O and Zr–O"}, {"frequency_cm-1": 616, "symmetry": "Ag", "area_percent_of_strongest": 47, "kinetic_energy_and_motion": "O 100%; stretches Hf–O and Zr–O"}, {"frequency_cm-1": 644, "symmetry": "Ag", "area_percent_of_strongest": 59, "kinetic_energy_and_motion": "O 99%; stretches Hf–O and Zr–O"}, {"frequency_cm-1": 759, "symmetry": "Ag", "area_percent_of_strongest": 13, "kinetic_energy_and_motion": "O 99%; stretches Hf–O and Zr–O"}], "optical_modes_by_where_symmetry_allows_them": {"Raman": "18Ag", "infrared": "15Au"}, "mean_electronic_permittivity": 4.7}, "ground_state": {"method": "r²SCAN", "program": "dft", "energy_above_hull_meV_per_atom": 0, "magnetic_order": "none"}, "notes_on_the_results": {"notes": ["A separate calculation of its harmonic spectrum, by frozen waves, found no imaginary mode at its own wavevectors."]}, "run_times": {"this_property": ["r²SCAN DFPT Γ-point phonons, permittivity and Born charges with their ground state (12 atoms, 72 k-points, further k-points of its own for the field's response): 25 s on 16 vCPUs (AMD EPYC).", "r²SCAN DFPT Raman tensors and χ⁽²⁾ with their ground state (12 atoms, 3×3×3 k-mesh, 4×4×4 k-mesh for the density and further k-points of its own for the field's response): 45 s on 16 vCPUs (AMD EPYC).", "Together these used 19 vCPU-minutes."]}}